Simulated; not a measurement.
{"pair": "Mg–Tl", "atomic_numbers": [12, 81], "series": ["Short-range repulsion between Mg and another atom", "Short-range repulsion between Tl and another atom"], "about": "The energy of two neutral atoms as they're pushed together, over that of the separate atoms in the same method. It sets how an ion scatters and slows in plasma etching, sputtering and implantation. Each value is that of the lowest electronic state found with the nuclei at rest. A real collision can be too fast to stay in that state, and can eject electrons, and in a solid the neighbours change the last few eV.", "method": "All-electron calculations in PySCF, spin-unrestricted, with scalar relativity (spin-free X2C), Gaussian nuclei, density fitting and no spin–orbit coupling. The basis is Dyall's uncontracted all-electron triple-zeta one, to which we added even-tempered diffuse functions, and d and f functions in its gaps. It has no counterpoise correction. Of the functionals, r²SCAN is the main one, and only ωB97M-V has a term for dispersion.", "search": "At each distance r²SCAN searched the spins and the numbers of filled σ, π, δ and φ orbitals, in the like double-zeta basis, with real orbitals and the symmetry C2v. It moved one electron at a time, tried the neighbouring distances' configurations and orbitals, and tried opposite spins on the two atoms. The other methods ranked up to twelve of its configurations within 2 eV of its lowest, in that basis. Its own lowest few and each of theirs were then run in the triple-zeta basis, where each method gives its lowest. They all start from r²SCAN's orbitals, so they can miss a state that it puts higher or lacks, as where Hartree–Fock would part the two spins further, or slide into another of the same symmetry. No solution's stability was tested, so one may be a saddle point, and too high. For each free atom, up to eight within 2 eV were run in every method. A d-block atom was also run from every high-spin filling of its s and d orbitals, and of their hybrids. Under about 100 eV, Hartree–Fock then made a like search of its own for the pair, and gives the lower of its two results. MP2 and CCSD(T) weren't run on that search's states.", "correlated_methods": "CCSD(T) is unrestricted MP2 in the triple-zeta basis, plus the difference between CCSD(T) and MP2 in the double-zeta one, without its highest empty orbitals. For the pair it's the lowest over the configurations that are lowest in r²SCAN, ωB97M-V or MP2. A run with an amplitude over 0.6 has broken down, and isn't counted, for the pair or for an atom. CCSD(T) also needs the same Hartree–Fock determinant in both bases. So under 100 eV it isn't given where a jump in the difference between their MP2 correlation energies suggests otherwise, as at about 0.2% of points. MP2 and CCSD(T) correlate the outer 21 of the 93 electrons, and are given only at distances where a gap still lies between those and the rest. In MP2 tests of four heavy pairs that freeze shallow shells, that raised the repulsion by up to 4% at 20 to 110 eV, and by up to 16% at a few eV.", "formulas": "ZBL, Kr–C and Molière aren't calculations of this pair. They're the general screened Coulomb formulas that simulators of sputtering and implantation use, with the last two on Firsov's screening length, as in SDTrimSP's manual (Mutzke et al., report IPP 2019-02).", "numerical_checks": "A sample of 89 pairs was searched again, about twice as widely. Atoms with open d shells are the hardest to search, and there is one such atom in 39 of those pairs, and two in 14. Of the sample's 1845 distances, the second search was over 0.05 eV lower at 5 (at worst by 0.08 eV, for Mg–La at 2.2 Å, or 4% of its energy of 2.11 eV), and the first at 4 (at worst by 0.12 eV, for Br–Zr at 2 Å, or 7.1% of its energy of -1.67 eV). At 24 test geometries of 12 pairs, a much finer grid, exact integrals on the same density, and dropping fewer nearly dependent functions each moved r²SCAN's repulsion by at most 0.004 eV, and at most 0.7%.", "lab_check": "This sort of pair hasn't been checked against measurements, which we have only for pairs of noble gases. Pairs of noble gases missed our check against 26 curves of 14 pairs, which were fitted to the scattering of fast beams between 1954 and 1974, and mostly come from one review (Leonas, Sov. Phys. Usp. 15, 266 (1973)). At the middles of those curves, from 0.4 to 78 eV, r²SCAN's closest approach is off by a mean 5.4% (the mark was 5%, the signed mean is +3.7% and the worst 13%), CCSD(T)'s by 5.4% and the ZBL formula's by 9.7%. In its changes between pairs, of a mean 0.61 Å, r²SCAN is off by 21% (the mark was a third), with the right sign in 219 of the 222 over 0.1 Å.", "doubts": ["All the methods lack spin–orbit coupling, which is strong in Tl. In rough tests of six pairs with W, Pt, Pb or Bi (smeared r²SCAN without spin, in the double-zeta basis), it raised the repulsion by 8 to 48% at 2 to 5 eV, and moved it by up to 5% near 35 eV, and by at most 0.6% over 200 eV. So the last few eV are probably too low, and the free atom's spin needn't be the real one's."], "free_atoms_in_r²SCAN": {"Mg": {"spin": 0, "highest_filled_level_eV": -4.82}, "Tl": {"spin": 1, "highest_filled_level_eV": -2.89}}, "energies_eV": [{"distance_Å": 0.25, "r²SCAN": 9197.2, "LDA": 9181.8, "PBE0": 9194.3, "ωB97M-V": 9197.6, "Hartree–Fock": 9205.5, "ZBL": 9856.0, "Kr–C": 9161.7, "Molière": 9272.2}, {"distance_Å": 0.3, "r²SCAN": 5909.2, "LDA": 5896.7, "PBE0": 5907.1, "ωB97M-V": 5909.7, "Hartree–Fock": 5916.3, "ZBL": 6366.0, "Kr–C": 5911.7, "Molière": 6226.3}, {"distance_Å": 0.35, "r²SCAN": 3991.8, "LDA": 3980.5, "PBE0": 3990.0, "ωB97M-V": 3992.4, "Hartree–Fock": 3998.4, "ZBL": 4293.7, "Kr–C": 3975.0, "Molière": 4373.0}, {"distance_Å": 0.4, "r²SCAN": 2796.2, "LDA": 2786.2, "PBE0": 2794.6, "ωB97M-V": 2796.9, "Hartree–Fock": 2802.4, "ZBL": 2995.6, "Kr–C": 2758.8, "Molière": 3168.6}, {"distance_Å": 0.45, "r²SCAN": 2003.3, "LDA": 1994.7, "PBE0": 2002.0, "ωB97M-V": 2004.0, "Hartree–Fock": 2008.6, "MP2": 2006.6, "CCSD(T)": 2007.0, "ZBL": 2147.4, "Kr–C": 1964.2, "Molière": 2347.6}, {"distance_Å": 0.5, "r²SCAN": 1458.3, "LDA": 1450.9, "PBE0": 1457.3, "ωB97M-V": 1459.1, "Hartree–Fock": 1463.0, "MP2": 1461.3, "CCSD(T)": 1461.7, "ZBL": 1573.9, "Kr–C": 1428.4, "Molière": 1768.1}, {"distance_Å": 0.6, "r²SCAN": 814.4, "LDA": 808.9, "PBE0": 813.8, "ωB97M-V": 815.1, "Hartree–Fock": 817.9, "MP2": 816.9, "CCSD(T)": 817.2, "ZBL": 890.6, "Kr–C": 794.9, "Molière": 1038.3}, {"distance_Å": 0.7, "r²SCAN": 487.0, "LDA": 482.5, "PBE0": 486.6, "ωB97M-V": 487.6, "Hartree–Fock": 490.0, "MP2": 489.2, "CCSD(T)": 489.5, "ZBL": 531.1, "Kr–C": 466.3, "Molière": 629.5}, {"distance_Å": 0.8, "r²SCAN": 306.9, "LDA": 303.0, "PBE0": 306.6, "ωB97M-V": 307.4, "Hartree–Fock": 309.8, "ZBL": 329.2, "Kr–C": 284.4, "Molière": 390.1}, {"distance_Å": 0.9, "r²SCAN": 198.5, "LDA": 195.7, "PBE0": 198.5, "ωB97M-V": 199.3, "Hartree–Fock": 201.0, "MP2": 200.3, "CCSD(T)": 200.7, "ZBL": 210.3, "Kr–C": 178.5, "Molière": 245.7}, {"distance_Å": 1.0, "r²SCAN": 127.6, "LDA": 125.3, "PBE0": 127.7, "ωB97M-V": 128.4, "Hartree–Fock": 129.7, "MP2": 128.6, "CCSD(T)": 129.0, "ZBL": 137.7, "Kr–C": 114.5, "Molière": 156.7}, {"distance_Å": 1.1, "r²SCAN": 82.41, "LDA": 80.8, "PBE0": 82.63, "ωB97M-V": 83.19, "Hartree–Fock": 83.98, "MP2": 82.87, "CCSD(T)": 83.3, "ZBL": 92.14, "Kr–C": 74.68, "Molière": 101.0}, {"distance_Å": 1.2, "r²SCAN": 54.13, "LDA": 52.97, "PBE0": 54.44, "ωB97M-V": 54.93, "Hartree–Fock": 55.39, "MP2": 54.35, "CCSD(T)": 54.77, "ZBL": 62.81, "Kr–C": 49.33, "Molière": 65.6}, {"distance_Å": 1.3, "r²SCAN": 36.22, "LDA": 35.37, "PBE0": 36.59, "ωB97M-V": 37.03, "Hartree–Fock": 37.32, "MP2": 36.35, "CCSD(T)": 36.77, "ZBL": 43.56, "Kr–C": 32.9, "Molière": 42.92}, {"distance_Å": 1.4, "r²SCAN": 24.65, "LDA": 24.01, "PBE0": 25.05, "ωB97M-V": 25.46, "Hartree–Fock": 25.67, "MP2": 24.76, "CCSD(T)": 25.17, "ZBL": 30.68, "Kr–C": 22.12, "Molière": 28.25}, {"distance_Å": 1.5, "r²SCAN": 16.99, "LDA": 16.52, "PBE0": 17.42, "ωB97M-V": 17.81, "Hartree–Fock": 17.97, "MP2": 17.13, "CCSD(T)": 17.53, "ZBL": 21.92, "Kr–C": 14.97, "Molière": 18.69}, {"distance_Å": 1.6, "r²SCAN": 11.82, "LDA": 11.46, "PBE0": 12.25, "ωB97M-V": 12.64, "Hartree–Fock": 12.75, "MP2": 11.99, "CCSD(T)": 12.38, "ZBL": 15.87, "Kr–C": 10.18, "Molière": 12.42}, {"distance_Å": 1.8, "r²SCAN": 5.812, "LDA": 5.32, "PBE0": 6.159, "ωB97M-V": 6.349, "Hartree–Fock": 6.647, "MP2": 6.058, "CCSD(T)": 6.242, "ZBL": 8.611, "Kr–C": 4.773, "Molière": 5.544}, {"distance_Å": 2.0, "r²SCAN": 2.674, "LDA": 2.188, "PBE0": 2.882, "ωB97M-V": 3.089, "Hartree–Fock": 3.636, "MP2": 2.9, "CCSD(T)": 2.969, "ZBL": 4.861, "Kr–C": 2.268, "Molière": 2.507}, {"distance_Å": 2.2, "r²SCAN": 0.979, "LDA": 0.583, "PBE0": 1.158, "ωB97M-V": 1.374, "Hartree–Fock": 1.89, "MP2": 1.183, "CCSD(T)": 1.27, "ZBL": 2.831, "Kr–C": 1.089, "Molière": 1.145}, {"distance_Å": 2.4, "r²SCAN": 0.111, "LDA": -0.215, "PBE0": 0.264, "ωB97M-V": 0.48, "Hartree–Fock": 0.897, "MP2": 0.333, "CCSD(T)": 0.392, "ZBL": 1.69, "Kr–C": 0.527, "Molière": 0.527}, {"distance_Å": 2.6, "r²SCAN": -0.303, "LDA": -0.578, "PBE0": -0.175, "ωB97M-V": 0.032, "Hartree–Fock": 0.386, "MP2": -0.046, "CCSD(T)": -0.036, "ZBL": 1.028, "Kr–C": 0.257, "Molière": 0.244}, {"distance_Å": 2.8, "r²SCAN": -0.469, "LDA": -0.703, "PBE0": -0.36, "ωB97M-V": -0.171, "Hartree–Fock": 0.139, "MP2": -0.053, "CCSD(T)": -0.19, "ZBL": 0.635, "Kr–C": 0.126, "Molière": 0.114}], "closest_approach": {"about": "The turning point of a head-on collision with that energy in the centre-of-mass frame, by interpolating each method's energies.", "values": [{"energy_eV": 1, "distance_Å": {"r²SCAN": 2.196, "LDA": 2.133, "PBE0": 2.227, "ωB97M-V": 2.268, "Hartree–Fock": 2.372, "MP2": 2.232, "CCSD(T)": 2.248, "ZBL": 2.611, "Kr–C": 2.223, "Molière": 2.235}, "formulas'_errors_in_%_of_r²SCAN's_distance": {"ZBL": 18.9, "Kr–C": 1.2, "Molière": 1.7}, "of_the_methods_but_Hartree–Fock": {"spread_in_%_of_r²SCAN's_distance": 6.1, "against_ZBL": "all stop the atoms closer together"}}, {"energy_eV": 3, "distance_Å": {"r²SCAN": 1.972, "LDA": 1.934, "PBE0": 1.99, "ωB97M-V": 2.008, "Hartree–Fock": 2.061, "MP2": 1.991, "CCSD(T)": 1.997, "ZBL": 2.178, "Kr–C": 1.924, "Molière": 1.954}, "formulas'_errors_in_%_of_r²SCAN's_distance": {"ZBL": 10.4, "Kr–C": -2.4, "Molière": -0.9}, "of_the_methods_but_Hartree–Fock": {"spread_in_%_of_r²SCAN's_distance": 3.7, "against_ZBL": "all stop the atoms closer together"}}, {"energy_eV": 10, "distance_Å": {"r²SCAN": 1.647, "LDA": 1.637, "PBE0": 1.659, "ωB97M-V": 1.668, "Hartree–Fock": 1.673, "MP2": 1.653, "CCSD(T)": 1.662, "ZBL": 1.75, "Kr–C": 1.605, "Molière": 1.653}, "formulas'_errors_in_%_of_r²SCAN's_distance": {"ZBL": 6.2, "Kr–C": -2.6, "Molière": 0.4}, "of_the_methods_but_Hartree–Fock": {"spread_in_%_of_r²SCAN's_distance": 1.9, "against_ZBL": "all stop the atoms closer together"}}, {"energy_eV": 30, "distance_Å": {"r²SCAN": 1.348, "LDA": 1.342, "PBE0": 1.352, "ωB97M-V": 1.356, "Hartree–Fock": 1.358, "MP2": 1.349, "CCSD(T)": 1.353, "ZBL": 1.407, "Kr–C": 1.323, "Molière": 1.386}, "formulas'_errors_in_%_of_r²SCAN's_distance": {"ZBL": 4.3, "Kr–C": -1.9, "Molière": 2.7}, "of_the_methods_but_Hartree–Fock": {"spread_in_%_of_r²SCAN's_distance": 1.0, "against_ZBL": "all stop the atoms closer together"}}, {"energy_eV": 100, "distance_Å": {"r²SCAN": 1.055, "LDA": 1.051, "PBE0": 1.056, "ωB97M-V": 1.057, "Hartree–Fock": 1.059, "MP2": 1.057, "CCSD(T)": 1.058, "ZBL": 1.079, "Kr–C": 1.031, "Molière": 1.102}, "formulas'_errors_in_%_of_r²SCAN's_distance": {"ZBL": 2.3, "Kr–C": -2.3, "Molière": 4.4}, "of_the_methods_but_Hartree–Fock": {"spread_in_%_of_r²SCAN's_distance": 0.6, "against_ZBL": "all stop the atoms closer together"}}, {"energy_eV": 300, "distance_Å": {"r²SCAN": 0.805, "LDA": 0.802, "PBE0": 0.805, "ωB97M-V": 0.806, "Hartree–Fock": 0.807, "MP2": 0.807, "CCSD(T)": 0.807, "ZBL": 0.82, "Kr–C": 0.789, "Molière": 0.856}, "formulas'_errors_in_%_of_r²SCAN's_distance": {"ZBL": 1.9, "Kr–C": -2.0, "Molière": 6.4}, "of_the_methods_but_Hartree–Fock": {"spread_in_%_of_r²SCAN's_distance": 0.6, "against_ZBL": "all stop the atoms closer together"}}, {"energy_eV": 1000, "distance_Å": {"r²SCAN": 0.563, "LDA": 0.562, "PBE0": 0.563, "ωB97M-V": 0.563, "Hartree–Fock": 0.564, "MP2": 0.564, "CCSD(T)": 0.564, "ZBL": 0.579, "Kr–C": 0.56, "Molière": 0.607}, "formulas'_errors_in_%_of_r²SCAN's_distance": {"ZBL": 2.8, "Kr–C": -0.6, "Molière": 7.8}, "of_the_methods_but_Hartree–Fock": {"spread_in_%_of_r²SCAN's_distance": 0.3, "against_ZBL": "all stop the atoms closer together"}}, {"energy_eV": 3000, "distance_Å": {"r²SCAN": 0.3898, "LDA": 0.3893, "PBE0": 0.3897, "ωB97M-V": 0.3899, "Hartree–Fock": 0.3901, "ZBL": 0.3998, "Kr–C": 0.3882, "Molière": 0.4089}, "formulas'_errors_in_%_of_r²SCAN's_distance": {"ZBL": 2.6, "Kr–C": -0.4, "Molière": 4.9}, "of_the_methods_but_Hartree–Fock": {"spread_in_%_of_r²SCAN's_distance": 0.1, "against_ZBL": "all stop the atoms closer together"}}]}, "momentum_transfer_cross_section": {"about": "The classical scattering integral of 1 − cos θ over the impact area, at that energy in the centre-of-mass frame, by our own quadrature. A calculated curve counts only where it's positive, so the pair's attraction is left out. The nuclear stopping is the energy that the moving atom loses to one at rest, integrated over the impact area, and so is that area times half its loss in a head-on collision. It's for the elements' mean masses, and leaves out electronic stopping.", "values": [{"energy_eV": 100, "area_Å²": {"r²SCAN": 4.07, "LDA": 4.04, "PBE0": 4.07, "ωB97M-V": 4.08, "Hartree–Fock": 4.09, "MP2": 4.07, "CCSD(T)": 4.08, "ZBL": 4.3, "Kr–C": 3.9, "Molière": 4.39}, "formulas'_errors_in_%_of_r²SCAN's_area": {"ZBL": 5.7, "Kr–C": -4.0, "Molière": 8.0}, "nuclear_stopping": {"Mg on Tl": {"energy_in_the_laboratory_eV": 112, "eV_Å²": {"r²SCAN": 86.5, "ZBL": 91.4}}, "Tl on Mg": {"energy_in_the_laboratory_eV": 941, "eV_Å²": {"r²SCAN": 727.0, "ZBL": 768.0}}}}, {"energy_eV": 300, "area_Å²": {"r²SCAN": 2.48, "LDA": 2.46, "PBE0": 2.48, "ωB97M-V": 2.48, "Hartree–Fock": 2.49, "MP2": 2.49, "CCSD(T)": 2.49, "ZBL": 2.55, "Kr–C": 2.36, "Molière": 2.75}, "formulas'_errors_in_%_of_r²SCAN's_area": {"ZBL": 3.1, "Kr–C": -4.8, "Molière": 11.0}, "nuclear_stopping": {"Mg on Tl": {"energy_in_the_laboratory_eV": 336, "eV_Å²": {"r²SCAN": 158.0, "ZBL": 163.0}}, "Tl on Mg": {"energy_in_the_laboratory_eV": 2823, "eV_Å²": {"r²SCAN": 1330.0, "ZBL": 1370.0}}}}, {"energy_eV": 1000, "area_Å²": {"r²SCAN": 1.26, "LDA": 1.26, "PBE0": 1.26, "ωB97M-V": 1.26, "Hartree–Fock": 1.27, "MP2": 1.27, "CCSD(T)": 1.27, "ZBL": 1.33, "Kr–C": 1.24, "Molière": 1.47}, "formulas'_errors_in_%_of_r²SCAN's_area": {"ZBL": 4.9, "Kr–C": -2.2, "Molière": 16.1}, "nuclear_stopping": {"Mg on Tl": {"energy_in_the_laboratory_eV": 1119, "eV_Å²": {"r²SCAN": 268.0, "ZBL": 282.0}}, "Tl on Mg": {"energy_in_the_laboratory_eV": 9409, "eV_Å²": {"r²SCAN": 2260.0, "ZBL": 2370.0}}}}, {"energy_eV": 3000, "area_Å²": {"r²SCAN": 0.63, "LDA": 0.628, "PBE0": 0.63, "ωB97M-V": 0.63, "Hartree–Fock": 0.631, "ZBL": 0.662, "Kr–C": 0.623, "Molière": 0.716}, "formulas'_errors_in_%_of_r²SCAN's_area": {"ZBL": 5.1, "Kr–C": -1.2, "Molière": 13.6}, "nuclear_stopping": {"Mg on Tl": {"energy_in_the_laboratory_eV": 3357, "eV_Å²": {"r²SCAN": 402.0, "ZBL": 422.0}}, "Tl on Mg": {"energy_in_the_laboratory_eV": 28227, "eV_Å²": {"r²SCAN": 3380.0, "ZBL": 3550.0}}}}]}, "electronic_states": {"about": "In r²SCAN. The screening is the energy as a share of the bare nuclei's repulsion. The spin is the excess of electrons with one spin over those with the other, or 2S. Where S² is well over S(S + 1), the determinant mixes several spin states, and its spin needn't be the true ground state's. Other methods' spins are given where their lowest configuration's differs. A dipole is positive if the second atom's end is. The next configuration's energy is over the lowest's, and is given only where one that was run lies within 1 eV. It has to differ in its numbers of σ, π, δ or φ electrons, or of doubly filled orbitals.", "values": [{"distance_Å": 0.25, "screening": 0.164, "electrons": "34 σ, 39 π, 16 δ, 4 φ", "spin": 1, "S²": 0.77, "highest_filled_level_eV": -3.27, "dipole_D": -4.2, "spin_in_other_methods": {"Hartree–Fock": 3}, "next_configuration_eV": 0.06, "starts_tried": 15}, {"distance_Å": 0.3, "screening": 0.127, "electrons": "33 σ, 40 π, 16 δ, 4 φ", "spin": 1, "S²": 0.75, "highest_filled_level_eV": -4.22, "dipole_D": -4.71, "starts_tried": 7}, {"distance_Å": 0.35, "screening": 0.0998, "electrons": "33 σ, 40 π, 16 δ, 4 φ", "spin": 1, "S²": 0.76, "highest_filled_level_eV": -5.73, "dipole_D": -2.87, "next_configuration_eV": 0.46, "starts_tried": 6}, {"distance_Å": 0.4, "screening": 0.0799, "electrons": "34 σ, 39 π, 16 δ, 4 φ", "spin": 1, "S²": 0.76, "highest_filled_level_eV": -5.98, "dipole_D": -0.65, "starts_tried": 6}, {"distance_Å": 0.45, "screening": 0.0644, "electrons": "34 σ, 39 π, 16 δ, 4 φ", "spin": 1, "S²": 0.76, "highest_filled_level_eV": -6.63, "dipole_D": 0.36, "next_configuration_eV": 0.15, "starts_tried": 6}, {"distance_Å": 0.5, "screening": 0.0521, "electrons": "33 σ, 40 π, 16 δ, 4 φ", "spin": 1, "S²": 0.76, "highest_filled_level_eV": -7.03, "dipole_D": -0.02, "starts_tried": 6}, {"distance_Å": 0.6, "screening": 0.0349, "electrons": "33 σ, 40 π, 16 δ, 4 φ", "spin": 1, "S²": 0.76, "highest_filled_level_eV": -6.06, "dipole_D": 1.77, "starts_tried": 6}, {"distance_Å": 0.7, "screening": 0.0244, "electrons": "33 σ, 40 π, 16 δ, 4 φ", "spin": 1, "S²": 0.76, "highest_filled_level_eV": -5.8, "dipole_D": 2.45, "starts_tried": 6}, {"distance_Å": 0.8, "screening": 0.0175, "electrons": "33 σ, 40 π, 16 δ, 4 φ", "spin": 1, "S²": 0.76, "highest_filled_level_eV": -6.01, "dipole_D": 1.47, "starts_tried": 9}, {"distance_Å": 0.9, "screening": 0.0128, "electrons": "34 σ, 39 π, 16 δ, 4 φ", "spin": 3, "S²": 3.76, "highest_filled_level_eV": -5.28, "dipole_D": 0.74, "next_configuration_eV": 0.68, "starts_tried": 13}, {"distance_Å": 1.0, "screening": 0.00912, "electrons": "35 σ, 38 π, 16 δ, 4 φ", "spin": 3, "S²": 3.76, "highest_filled_level_eV": -5.41, "dipole_D": -1.4, "next_configuration_eV": 0.98, "starts_tried": 13}, {"distance_Å": 1.1, "screening": 0.00648, "electrons": "35 σ, 38 π, 16 δ, 4 φ", "spin": 3, "S²": 3.75, "highest_filled_level_eV": -5.37, "dipole_D": -0.96, "starts_tried": 13}, {"distance_Å": 1.2, "screening": 0.00464, "electrons": "35 σ, 38 π, 16 δ, 4 φ", "spin": 3, "S²": 3.75, "highest_filled_level_eV": -5.17, "dipole_D": -0.8, "starts_tried": 11}, {"distance_Å": 1.3, "screening": 0.00336, "electrons": "35 σ, 38 π, 16 δ, 4 φ", "spin": 3, "S²": 3.75, "highest_filled_level_eV": -4.92, "dipole_D": -0.8, "next_configuration_eV": 0.97, "starts_tried": 11}, {"distance_Å": 1.4, "screening": 0.00247, "electrons": "35 σ, 38 π, 16 δ, 4 φ", "spin": 3, "S²": 3.75, "highest_filled_level_eV": -4.74, "dipole_D": -0.86, "next_configuration_eV": 0.79, "starts_tried": 12}, {"distance_Å": 1.5, "screening": 0.00182, "electrons": "35 σ, 38 π, 16 δ, 4 φ", "spin": 3, "S²": 3.76, "highest_filled_level_eV": -4.6, "dipole_D": -0.95, "next_configuration_eV": 0.62, "starts_tried": 12}, {"distance_Å": 1.6, "screening": 0.00135, "electrons": "35 σ, 38 π, 16 δ, 4 φ", "spin": 3, "S²": 3.76, "highest_filled_level_eV": -4.47, "dipole_D": -1.07, "next_configuration_eV": 0.46, "starts_tried": 12}, {"distance_Å": 1.8, "screening": 0.000747, "electrons": "35 σ, 38 π, 16 δ, 4 φ", "spin": 3, "S²": 3.76, "highest_filled_level_eV": -4.24, "dipole_D": -1.33, "spin_in_other_methods": {"LDA": 1, "PBE0": 1, "ωB97M-V": 1, "CCSD(T)": 1}, "next_configuration_eV": 0.11, "starts_tried": 15}, {"distance_Å": 2.0, "screening": 0.000382, "electrons": "36 σ, 37 π, 16 δ, 4 φ", "spin": 1, "S²": 0.78, "highest_filled_level_eV": -4.01, "dipole_D": -0.28, "spin_in_other_methods": {"Hartree–Fock": 3}, "next_configuration_eV": 0.24, "starts_tried": 14}, {"distance_Å": 2.2, "screening": 0.000154, "electrons": "36 σ, 37 π, 16 δ, 4 φ", "spin": 1, "S²": 0.78, "highest_filled_level_eV": -3.78, "dipole_D": -0.52, "next_configuration_eV": 0.59, "starts_tried": 12}, {"distance_Å": 2.4, "screening": 1.91e-05, "electrons": "36 σ, 37 π, 16 δ, 4 φ", "spin": 1, "S²": 0.78, "highest_filled_level_eV": -3.58, "dipole_D": -0.67, "next_configuration_eV": 0.91, "starts_tried": 12}, {"distance_Å": 2.6, "screening": -5.64e-05, "electrons": "36 σ, 37 π, 16 δ, 4 φ", "spin": 1, "S²": 0.77, "highest_filled_level_eV": -3.41, "dipole_D": -0.74, "next_configuration_eV": 0.68, "starts_tried": 12}, {"distance_Å": 2.8, "screening": -9.38e-05, "electrons": "36 σ, 37 π, 16 δ, 4 φ", "spin": 1, "S²": 0.76, "highest_filled_level_eV": -3.27, "dipole_D": -0.75, "next_configuration_eV": 0.46, "starts_tried": 12}]}, "convergence_with_the_basis": [{"distance_Å": 0.4, "r²SCAN_eV": {"double_zeta": 2824.0, "triple_zeta": 2796.2, "quadruple_zeta": 2793.0}, "triple_over_quadruple_in_%": 0.1}, {"distance_Å": 0.8, "r²SCAN_eV": {"double_zeta": 310.6, "triple_zeta": 306.9, "quadruple_zeta": 306.1}, "triple_over_quadruple_in_%": 0.2}, {"distance_Å": 1.4, "r²SCAN_eV": {"double_zeta": 24.96, "triple_zeta": 24.65, "quadruple_zeta": 24.6}, "triple_over_quadruple_in_%": 0.2}, {"distance_Å": 2.0, "r²SCAN_eV": {"double_zeta": 2.711, "triple_zeta": 2.674, "quadruple_zeta": 2.663}, "triple_over_quadruple_in_%": 0.4}], "against_VASP": {"about": "How close VASP's PAW files can come. These are other runs than those above: r²SCAN without spin and with Fermi smearing of 0.3 eV, for the pair and its atoms, so that both codes treat spin and occupations alike. The values are free energies. VASP had its PBE-made files, a cubic box of 11 Å and the stated cutoff. Its error is against PySCF with all electrons, and includes those of its frozen cores, its overlapping spheres, its cutoff and its box, and that of PySCF's basis. The box's reached 3.5% in tests with Cs, at 3 eV. VASP's error is given as a percentage only where the all-electron repulsion is over 3 eV. A null is a run that didn't converge or finish, as VASP's may not where its spheres overlap far.", "values": [{"distance_Å": 0.9, "all_electrons_eV": 199.3, "VASP_eV": {"Mg and Tl at 400 eV": 32.53, "Mg_pv and Tl_d at 500 eV": 135.1, "Mg_sv_GW and Tl_sv_GW at 900 eV": 218.2}, "error_in_%": {"Mg and Tl at 400 eV": -83.7, "Mg_pv and Tl_d at 500 eV": -32.2, "Mg_sv_GW and Tl_sv_GW at 900 eV": 9.5}}, {"distance_Å": 1.0, "all_electrons_eV": 128.3, "VASP_eV": {"Mg and Tl at 400 eV": 26.93, "Mg_pv and Tl_d at 500 eV": 88.93, "Mg_sv_GW and Tl_sv_GW at 900 eV": 134.0}, "error_in_%": {"Mg and Tl at 400 eV": -79.0, "Mg_pv and Tl_d at 500 eV": -30.7, "Mg_sv_GW and Tl_sv_GW at 900 eV": 4.4}}, {"distance_Å": 1.1, "all_electrons_eV": 83.19, "VASP_eV": {"Mg and Tl at 400 eV": 22.54, "Mg_pv and Tl_d at 500 eV": 61.24, "Mg_sv_GW and Tl_sv_GW at 900 eV": 85.23}, "error_in_%": {"Mg and Tl at 400 eV": -72.9, "Mg_pv and Tl_d at 500 eV": -26.4, "Mg_sv_GW and Tl_sv_GW at 900 eV": 2.5}}, {"distance_Å": 1.2, "all_electrons_eV": 54.86, "VASP_eV": {"Mg and Tl at 400 eV": 18.9, "Mg_pv and Tl_d at 500 eV": 43.98, "Mg_sv_GW and Tl_sv_GW at 900 eV": 55.84}, "error_in_%": {"Mg and Tl at 400 eV": -65.5, "Mg_pv and Tl_d at 500 eV": -19.8, "Mg_sv_GW and Tl_sv_GW at 900 eV": 1.8}}, {"distance_Å": 1.3, "all_electrons_eV": 36.87, "VASP_eV": {"Mg and Tl at 400 eV": 15.74, "Mg_pv and Tl_d at 500 eV": 32.43, "Mg_sv_GW and Tl_sv_GW at 900 eV": 37.37}, "error_in_%": {"Mg and Tl at 400 eV": -57.3, "Mg_pv and Tl_d at 500 eV": -12.0, "Mg_sv_GW and Tl_sv_GW at 900 eV": 1.4}}, {"distance_Å": 1.4, "all_electrons_eV": 25.2, "VASP_eV": {"Mg and Tl at 400 eV": 12.91, "Mg_pv and Tl_d at 500 eV": 24.06, "Mg_sv_GW and Tl_sv_GW at 900 eV": 25.45}, "error_in_%": {"Mg and Tl at 400 eV": -48.8, "Mg_pv and Tl_d at 500 eV": -4.5, "Mg_sv_GW and Tl_sv_GW at 900 eV": 1.0}}, {"distance_Å": 1.5, "all_electrons_eV": 17.45, "VASP_eV": {"Mg and Tl at 400 eV": 10.38, "Mg_pv and Tl_d at 500 eV": 17.64, "Mg_sv_GW and Tl_sv_GW at 900 eV": 17.6}, "error_in_%": {"Mg and Tl at 400 eV": -40.5, "Mg_pv and Tl_d at 500 eV": 1.1, "Mg_sv_GW and Tl_sv_GW at 900 eV": 0.9}}, {"distance_Å": 1.6, "all_electrons_eV": 12.17, "VASP_eV": {"Mg and Tl at 400 eV": 8.167, "Mg_pv and Tl_d at 500 eV": 12.66, "Mg_sv_GW and Tl_sv_GW at 900 eV": 12.27}, "error_in_%": {"Mg and Tl at 400 eV": -32.9, "Mg_pv and Tl_d at 500 eV": 4.0, "Mg_sv_GW and Tl_sv_GW at 900 eV": 0.8}}, {"distance_Å": 1.8, "all_electrons_eV": 5.895, "VASP_eV": {"Mg and Tl at 400 eV": 4.702, "Mg_pv and Tl_d at 500 eV": 6.117, "Mg_sv_GW and Tl_sv_GW at 900 eV": 5.933}, "error_in_%": {"Mg and Tl at 400 eV": -20.2, "Mg_pv and Tl_d at 500 eV": 3.8, "Mg_sv_GW and Tl_sv_GW at 900 eV": 0.6}}, {"distance_Å": 2.0, "all_electrons_eV": 2.682, "VASP_eV": {"Mg and Tl at 400 eV": 2.405, "Mg_pv and Tl_d at 500 eV": 2.754, "Mg_sv_GW and Tl_sv_GW at 900 eV": 2.699}}, {"distance_Å": 2.2, "all_electrons_eV": 0.997, "VASP_eV": {"Mg and Tl at 400 eV": 0.993, "Mg_pv and Tl_d at 500 eV": 1.032, "Mg_sv_GW and Tl_sv_GW at 900 eV": 1.01}}]}, "run_times": ["a free atom's levels in PySCF, in r²SCAN and then Hartree–Fock, to choose its frozen core, 2 runs (1 atoms): 2 to 9 s each on 16 vCPUs (AMD EPYC).", "all-electron runs of a free atom in PySCF: a search of its configurations in r²SCAN, and then LDA, PBE0, ωB97M-V, Hartree–Fock, MP2 and CCSD(T), 2 runs (1 atoms): 7 to 54 s each on 16 vCPUs (AMD EPYC, Intel Xeon).", "all-electron runs of the pair at each distance in PySCF: a search of its configurations in r²SCAN, and then LDA, PBE0, ωB97M-V, Hartree–Fock, MP2 and CCSD(T) (2 atoms): 3,267 s on 32 vCPUs (AMD EPYC).", "a search of the pair's configurations, in all-electron Hartree–Fock in PySCF (2 atoms): 3,414 s on 16 vCPUs (AMD EPYC).", "all-electron r²SCAN single points without spin in PySCF, of the pair and its atoms (2 atoms): 201 s on 16 vCPUs (AMD EPYC)."]}